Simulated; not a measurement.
{"formula": "Rb2Hg2SnTe4", "space_group": "C2/m", "property": "self-trapping of a carrier as a small polaron", "of": {"carrier": "hole"}, "method": {"name": "r²SCAN+rVV10 supercell at one k-point, searched from several distortions in PBEsol, with the carrier's self-interaction avoided by taking its energy from an orbital of the distorted, neutral cell and its forces from a run with a twentieth of it, and corrected for the cell's size", "program": "VASP 6.6.1, with our DFT code for the permittivities, and pydefect 0.10.1 for the correction", "known_error": "In 34 cases in oxides and halides, of which only three were free holes, it agreed with measurement on whether a carrier traps itself."}, "notes": ["A starting distortion around a single atom was calculated for Te and Sn, and for no other element.", "Only a few of the crystal's bonds and sites were distorted, so a trap elsewhere isn't ruled out.", "The values leave out spin–orbit coupling."], "caution": "Some of these results are doubtful; see the notes after them.", "values": {"trapping_energy_eV": 0.0}, "structure": {"cell": {"a": 17.044, "b": 4.646, "c": 8.559, "beta": 109.46}, "sites": [["Rb", "4i", 0.1297, 0, 0.5712], ["Hg", "4i", 0.334, 0, 0.0225], ["Sn", "2a", 0, 0, 0], ["Te", "4i", 0.2006, 0, 0.1894], ["Te", "4i", 0.4922, 0, 0.2533]], "relaxed_in": "r²SCAN+rVV10", "starting_structure": "a calculated one from the Alexandria database"}, "ground_state": {"method": "r²SCAN+rVV10", "program": "our DFT code", "energy_above_hull_meV_per_atom": 28, "magnetic_order": "none"}, "notes_on_the_results": {"notes": ["The supercell has 54 atoms, and its images lie 12.1 Å apart. In that cell, at one mean-value k-point, away from Γ, VASP relaxed six starting distortions with PBEsol, and then with r²SCAN+rVV10 the two lowest that stayed localised and the likeliest that didn't. In r²SCAN+rVV10, at that k-point, the undistorted cell's highest filled orbital is 64% on Te, 26% on Sn and 6% on Rb, counting only what lies within spheres about the atoms.", "No self-trapped hole was found. Held on and around one Sn (one with 6 Te neighbours), it costs 0.06 eV more than a free hole at the valence-band top, and is on the verge of spreading out. So the trapping energy is given as 0, though that cost is within this method's error. A large polaron, wider than the cell, isn't ruled out.", "The remaining notes are on the crystal's structure and ground state.", "In r²SCAN+rVV10, a gap as narrow as this crystal's is often half the real one, or less."]}, "run_times": {"this_property": ["Our DFT code, r²SCAN single point, 2 runs (9 atoms): 14 s (36 k-points) and 34 s (135 k-points) on 4 vCPUs (Intel Xeon).", "Our DFT code, r²SCAN single point with band energies, 2 runs (9 atoms, 80 k-points): 13 s (bands at 63 k-points) and 17 s (bands at 142 k-points) on 16 vCPUs (Intel Xeon).", "Our DFT code, r²SCAN single point with band energies (9 atoms, 80 k-points, bands at 30 k-points): 46 s on 4 vCPUs (Intel Xeon).", "Our DFT code, r²SCAN DFPT Γ-point phonons, permittivity and Born charges with their ground state (9 atoms, 80 k-points, 640-point k-mesh for the density and further k-points of its own for the field's response): 5.3 min on 16 vCPUs (Intel Xeon).", "Our DFT code, r²SCAN DFPT Γ-point phonons with their ground state (9 atoms, 288 k-points): 3.2 min on 16 vCPUs (Intel Xeon).", "pydefect, finite-size charge corrections, 6 runs: 3 to 6 s each on 4 vCPUs (AMD EPYC), summing to 23 s."]}}